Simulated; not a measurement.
{"formula": "SrPdAl3", "space_group": "I4mm", "property": "relaxed structure and formation energy", "method": {"name": "r²SCAN", "program": "dft", "known_error": "On alloys and other crystals with few anions or none in our tests, it missed measured formation enthalpies by 0.05 eV per atom and volumes by 1.5% on average. Its competing phases and elements may have used any of our builds. Put on one zero, their energies agreed within 0.13 meV per atom in nine of ten, but about one magnetic run in fifty ended in another state."}, "notes": ["A learned potential took the relaxation's first steps, and DFT finished it. No distortion of lower symmetry was looked for, except any that an order of spins or orbitals brings, so the crystal may be unstable against one.", "The hull is built from a list of measured and predicted phases of these elements, in the same method. Most of those were relaxed by a learned potential and then loosely by DFT, which in a few left the potential's cell as it was.", "In our tests the cohesive energies of 22 transition metals missed by 0.4 eV per atom on average, and a compound carries its elements' errors in proportion.", "The states at the Fermi level are averaged over about 0.1 eV.", "A label such as Al1 counts that element's sites, in the structure's order.", "The formation energy is relative to fcc Sr (ferromagnetic in r²SCAN, unlike the real metal; the moments lower that metal by about 8 meV per Sr atom), fcc Pd (ferromagnetic in r²SCAN, unlike the real metal; the moments lower that metal by about 10 meV per Pd atom) and fcc Al."], "structure": {"cell": {"a": 4.346, "c": 11.057}, "sites": [["Sr", "2a", 0, 0, 0], ["Pd", "2a", 0, 0, 0.3731], ["Al", "2a", 0, 0, 0.6042], ["Al", "4b", 0, 0.5, 0.2538]], "relaxed_in": "r²SCAN", "before_relaxation": {"source": "a calculated one from the Alexandria database", "space_group": "I4mm", "cell": {"a": 4.346, "c": 11.189}, "sites": [["Sr", "2a", 0, 0, 0], ["Pd", "2a", 0, 0, 0.3736], ["Al", "2a", 0, 0, 0.6036], ["Al", "4b", 0, 0.5, 0.2531]]}}, "values": {"formation_energy_eV_per_atom": -0.559, "energy_above_hull_meV_per_atom": 27, "cohesive_energy_eV_per_atom": 3.89, "band_gap_eV": 0.0, "states_at_fermi_level_per_eV_per_atom": 0.4, "unenhanced_sommerfeld_coefficient_mJ_per_K2_per_mol_of_atoms": 0.95, "density_g_per_cm3": 4.37, "volume_Å3_per_atom": 20.89, "magnetic_order": "none", "dimensions_of_bonding": 3, "is_polar": true, "nearest_neighbours_Å": {"Pd–Al": 2.54, "Sr–Al": 3.28}, "neighbours": {"Sr": "12 Al (4 at 3.28, 4 at 3.48 and 4 at 3.55 Å) and 4 Pd at 3.38 Å", "Pd": "5 Al (4 at 2.54 and 1 at 2.56 Å) and 4 Sr at 3.38 Å", "Al1": "1 Pd at 2.56 Å, 4 Al at 2.73 Å and 4 Sr at 3.28 Å", "Al2": "2 Pd at 2.54 Å, 6 Al (2 at 2.73 and 4 at 3.07 Å) and 4 Sr (2 at 3.48 and 2 at 3.55 Å) [distorted cuboctahedron]"}, "lowest_mixture_of_other_formulas": [{"formula": "SrPd2Al5", "space_group": "Immm", "share_of_atoms": 0.533, "formation_energy_eV_per_atom": -0.655, "structure_is_from": "OQMD"}, {"formula": "SrPdAl2", "space_group": "Cmcm", "share_of_atoms": 0.267, "formation_energy_eV_per_atom": -0.665, "structure_is_by_analogy": true}, {"formula": "SrAl2", "space_group": "Imma", "share_of_atoms": 0.2, "formation_energy_eV_per_atom": -0.3, "structure_is_from": "the Materials Project"}], "energy_above_that_mixture_meV_per_atom": 27}, "notes_on_the_results": {"notes": ["Another structure of this formula, one built by analogy with a form of SrPdGa₃, in space group Cmcm, lies 14 meV per atom below the crystal. That structure has a formation energy of −0.573 eV per atom and 20.7 Å³ per atom, and is listed with 10 atoms in its primitive cell. On its own mesh of k-points, that structure's gap is zero in r²SCAN.", "No moments survive from a start with parallel spins."]}, "run_times": {"relaxation_and_ground_state": ["The learned potential PET-MAD, first guess at the structure, which DFT may not use (5 atoms): 14 s on 4 vCPUs (Intel Xeon).", "r²SCAN single point, 4 runs (5 atoms): from 7 s (288 k-points, light settings) to 12 s (864 k-points) on 4 vCPUs (AMD EPYC), summing to 36 s.", "r²SCAN relaxation, 2 runs (5 atoms, 6 steps): 15 s (400 k-points) and 20 s (864 k-points) on 4 vCPUs (AMD EPYC).", "r²SCAN single point with band energies (5 atoms, 512 k-points, bands at 184 k-points): 12 s on 4 vCPUs (AMD EPYC).", "Together these used 6.5 vCPU-minutes."]}}